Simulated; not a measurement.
{"formula": "C6H4IN3", "space_group": "Cmce", "property": "orbital make-up of the electronic states", "method": {"name": "r²SCAN+rVV10, with Löwdin's projections of the states", "program": "our DFT code", "known_error": "In our tests on 61 crystals, our DFT code and VASP agreed within 0.05 eV on a centre and 1 point on a share nine times in ten, but another choice of orbitals often changes a share by 10 to 60% of itself, and typically moves a centre by 0.1 eV, or by 0.3 for an early metal's d and 0.7 for a metal's p."}, "notes": ["Our DFT code projects the states on free atoms' orbitals, made orthogonal by Löwdin's method, and our own script averages over energy, so counts and shares are approximate.", "A shell's centre is the mean energy of the middle 80% of its filled states, over all its element's atoms, and its marks are the means around their 10% and 90% points. Its count includes its share of the bonds, so a formally empty shell has one too.", "What a shell has below the lowest energy that is counted, as in the 2s bands of N, O and F, is left out, so its count can be short.", "Energies are from the valence-band top, and states are counted down to −12 eV. A shell may have gaps between its marks, so its centre is a mean and needn't be a level. Weight in a distant band can pull a mark far out, and the centre too.", "The shares of the highest filled and the lowest empty state are means over any states that are degenerate with them. Those within 0.3 eV can differ, since a flatter band nearby can outweigh that state.", "The rest of the states lies in shells that aren't named, such as most elements' outer s, or in no orbital, as between the atoms.", "These states are calculated without spin–orbit coupling, which would split I 5p.", "The remaining notes are on the crystal's structure and ground state.", "In a crystal of molecules, the gap in r²SCAN+rVV10 was typically 35 to 45% narrower than by G₀W₀ in our tests."], "structure": {"cell": {"a": 7.604, "b": 7.911, "c": 23.713}, "sites": [["C", "8f", 0, 0.0905, 0.1119], ["C", "8f", 0, 0.1381, 0.6754], ["C", "8f", 0, 0.1753, 0.9597], ["C", "8f", 0, 0.2356, 0.1462], ["C", "16g", 0.1558, 0.0158, 0.0922], ["H", "16g", 0.1153, 0.1621, 0.5146], ["H", "16g", 0.2176, 0.0661, 0.3949], ["N", "8f", 0, 0.193, 0.495], ["N", "16g", 0.1578, 0.1142, 0.9427], ["I", "8f", 0, 0.0655, 0.2758]], "relaxed_in": "r²SCAN+rVV10", "starting_structure": "a measured one from the Crystallography Open Database"}, "values": {"filled_shells": {"C 2p": {"electrons_per_atom": 2.5, "centre_eV": -5.19, "lower_mark_eV": -9.3, "upper_mark_eV": -1.2}, "H 1s": {"electrons_per_atom": 0.6, "centre_eV": -6.94, "lower_mark_eV": -9.7, "upper_mark_eV": -4.1}, "N 2p": {"electrons_per_atom": 3.7, "centre_eV": -4.65, "lower_mark_eV": -9.5, "upper_mark_eV": -1.0}, "I 5p": {"electrons_per_atom": 4.7, "centre_eV": -2.8, "lower_mark_eV": -6.4, "upper_mark_eV": -0.6}}, "shares_within_0.3_eV_of_the_valence_band_top_percent": {"C 2p": 44, "N 2p": 42, "I 5p": 13, "the rest": 2}, "shares_within_0.3_eV_of_the_conduction_band_bottom_percent": {"C 2p": 59, "N 2p": 35, "the rest": 5}, "shares_of_the_highest_filled_state_percent": {"C 2p": 44, "N 2p": 37, "I 5p": 18, "the rest": 2}, "shares_of_the_lowest_empty_state_percent": {"C 2p": 58, "N 2p": 36, "the rest": 5}}, "ground_state": {"method": "r²SCAN+rVV10", "program": "our DFT code", "energy_above_hull_meV_per_atom": 406, "magnetic_order": "none"}, "notes_on_the_results": {"notes": ["The remaining notes are on the crystal's structure and ground state.", "Another structure of this formula, a measured one (COD 4024217) in space group P2_1/c, made of separate C₆H₄N₃I molecules whose atoms are bonded differently, lies 13 meV per atom below the crystal."]}, "run_times": {"this_property": ["Our DFT code, r²SCAN+rVV10 single point with density of states (56 atoms, 75 k-points, 300-point k-mesh for the density of states): 44 s on 16 vCPUs (AMD EPYC)."]}}